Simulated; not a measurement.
{"formula": "RhGeO4", "space_group": "Cmmm", "property": "band gap", "method": {"name": "HSE06, without phonons or spin–orbit coupling", "program": "The DFT code, with its own PAW data", "known_error": "In our one test on a magnet of a 4d or 5d metal HSE06's gap was about 2 eV wider than the measured one, and in 44 magnetic insulators of 3d metals it missed by 0.7 eV on average."}, "notes": ["An atomic sphere holds only a third to three quarters of a 4d or 5d ion's spin.", "The remaining notes are on the crystal's structure and ground state.", "Without a U, r²SCAN can turn an insulating oxide or halide with moments into a metal.", "r²SCAN can give a metal moments that are too large, or that the real one lacks, and can choose the wrong order."], "caution": "Some of these results are doubtful; see the notes after them.", "structure": {"cell": {"a": 6.317, "b": 6.34, "c": 2.979}, "sites": [["Rh", "2a", 0, 0, 0], ["Ge", "2c", 0.5, 0, 0.5], ["O", "4h", 0.2008, 0, 0.5], ["O", "4i", 0, 0.3132, 0]], "relaxed_in": "r²SCAN", "starting_structure": "a calculated one from the Open Quantum Materials Database"}, "values": {"band_gap_eV": 0.76, "gap_type": null, "least_direct_gap_eV": null, "sizes_of_the_largest_moments_within_atomic_spheres_μB": {"Rh": 0.56, "O": 0.12}}, "ground_state": {"method": "r²SCAN", "program": "dft", "energy_above_hull_meV_per_atom": 69, "band_gap_eV": 0.0, "magnetic_order": "antiferromagnetic"}, "notes_on_the_results": {"notes": ["The band edges were sought over the whole zone, but the least direct gap wasn't.", "HSE06's state is the lowest that the DFT code found in a search among other orbitals, spin states and valences, in the ground state's cell and magnetic order.", "It lies 9.1 meV per atom below the state that HSE06 reaches without a search, which over the whole zone has no gap, or one under 0.05 eV.", "Its electrons have less symmetry than the structure, which wasn't relaxed in that state.", "A distortion would probably widen the gap.", "The search can miss a lower state, and doesn't try orders of the charges or orbitals that need a larger cell.", "The gap is from a k-mesh of 150 points, and changes by under 1% on one of 364.", "HSE06 can hold up moments and open a false gap in a compound of a 4d or 5d metal that is really a metal, as many ruthenates and molybdates are.", "The structure was relaxed as a metal's, since r²SCAN leaves it no gap.", "The remaining notes are on the crystal's structure and ground state.", "Another structure of this formula, one from Alexandria in space group I4_1md, lies 47 meV per atom below the crystal.", "The ground state leaves out spin–orbit coupling, which is strong on Rh, and can change or remove the moments, and with them the order and any gap."]}, "run_times": {"this_property": ["HSE06 single point (12 atoms, 150 k-points, spin-polarised): 17 s on 16 vCPUs (Intel Xeon).", "HSE06 search for a lower state of the electrons (12 atoms, 150 k-points, spin-polarised): 6.6 min on 16 vCPUs (Intel Xeon).", "HSE06 single point with a search for the band edges (12 atoms, 150 k-points, spin-polarised): 28 s on 16 vCPUs (Intel Xeon).", "HSE06 single point with a search for the band edges, on a denser k-mesh (12 atoms, 364 k-points, spin-polarised): 87 s on 16 vCPUs (Intel Xeon).", "HSE06 single point, repeated for the band edges of the state without a search (12 atoms, 150 k-points, spin-polarised): 58 s on 16 vCPUs (Intel Xeon).", "HSE06 single point for the band edges of the state without a search (12 atoms, 150 k-points, spin-polarised): 44 s on 16 vCPUs (Intel Xeon).", "Together these used 2.8 vCPU-hours."]}}